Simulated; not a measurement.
{"formula": "CaRhPtGa2", "space_group": "I-4m2", "property": "orbital make-up of the electronic states", "method": {"name": "r²SCAN, with Löwdin's projections of the states", "program": "our DFT code", "known_error": "In our tests on 61 crystals, our DFT code and VASP agreed within 0.05 eV on a centre and 1 point on a share nine times in ten, but another choice of orbitals often changes a share by 10 to 60% of itself, and typically moves a centre by 0.1 eV, or by 0.3 for an early metal's d and 0.7 for a metal's p."}, "notes": ["Our DFT code projects the states on free atoms' orbitals, made orthogonal by Löwdin's method, and our own script averages over energy, so counts and shares are approximate.", "A shell's centre is the mean energy of the middle 80% of its filled states, over all its element's atoms, and its marks are the means around their 10% and 90% points. Its count includes its share of the bonds, so a formally empty shell has one too.", "Energies are from the Fermi level, and states are counted down to −12 eV, or −17 for Ga 4s and Ga 4p. A shell may have gaps between its marks, so its centre is a mean and needn't be a level. Weight in a distant band can pull a mark far out, and the centre too.", "Densities of states are of both spins, and are converged to about 5%, except beside narrow peaks and in dips. Those at the Fermi level are averaged over about 0.1 eV, so beside a steep edge they take in its tail.", "The rest of the states lies in shells that aren't named, such as most elements' outer s, or in no orbital, as between the atoms. Most metals' empty p shells aren't projected on, so their neighbours' counts and shares take in part of that weight.", "The empty d shell of Ca is projected on for the shares, and not for the counts.", "The d shell of Ca is wide enough to take in part of the neighbours' states, so its weight at the Fermi level can be too high.", "These states are calculated without spin–orbit coupling, which would split Pt 5d."], "structure": {"cell": {"a": 4.183, "c": 10.429}, "sites": [["Ca", "2a", 0, 0, 0], ["Rh", "2c", 0, 0.5, 0.25], ["Pt", "2d", 0, 0.5, 0.75], ["Ga", "4e", 0, 0, 0.3765]], "relaxed_in": "r²SCAN", "starting_structure": "a calculated one from the Alexandria database"}, "values": {"filled_shells": {"Rh 4d": {"electrons_per_atom": 8.5, "centre_eV": -2.4, "lower_mark_eV": -4.6, "upper_mark_eV": -1.2}, "Pt 5d": {"electrons_per_atom": 9.0, "centre_eV": -3.67, "lower_mark_eV": -5.3, "upper_mark_eV": -1.9}, "Ga 4s": {"electrons_per_atom": 1.3, "centre_eV": -6.93, "lower_mark_eV": -8.8, "upper_mark_eV": -1.9}, "Ga 4p": {"electrons_per_atom": 2.4, "centre_eV": -3.15, "lower_mark_eV": -6.3, "upper_mark_eV": -0.6}}, "states_at_the_fermi_level_per_eV_per_atom": 0.37, "mean_states_per_eV_per_atom_in_ranges_from_the_fermi_level": {"−1.5 to 0 eV": 0.43, "−0.3 to 0 eV": 0.46, "0 to 0.3 eV": 0.35, "0 to 1.5 eV": 0.44}, "shares_at_the_fermi_level_percent": {"Ga 4p": 38, "Rh 4d": 21, "Ca 3d": 18, "Pt 5d": 8, "Ga 4s": 7, "the rest": 8}, "states_at_the_fermi_level_per_eV_per_atom_of_its_element": {"Ca 3d": 0.34, "Rh 4d": 0.39, "Pt 5d": 0.16, "Ga 4s": 0.061, "Ga 4p": 0.35}}, "ground_state": {"method": "r²SCAN", "program": "our DFT code", "energy_above_hull_meV_per_atom": 31, "magnetic_order": "none"}, "notes_on_the_results": {"notes": ["Within 1.5 eV of the Fermi level the density of states, per eV and atom and averaged over about 0.1 eV, is highest (1.16) at the lower end of that range. Within 1.5 eV of the Fermi level it is lowest (0.23) at −0.95 eV."]}, "run_times": {"this_property": ["Our DFT code, r²SCAN single point with density of states, 2 runs (5 atoms, 9×9×9 k-mesh, 17×17×17 k-mesh for the density of states): 2.0 to 2.4 min each on 4 vCPUs (Intel Xeon).", "Of these, the runs added for the analysis of the shells (methods run: r²SCAN) used 8.1 vCPU-minutes.", "Of these, the runs added for the analysis of the Fermi level (methods run: r²SCAN) used 9.7 vCPU-minutes.", "A calculation may also rest on runs that weren't added for it."]}}